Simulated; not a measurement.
{"formula": "Ba4Bi3FeO12", "space_group": "Im-3m", "property": "band gap", "method": {"name": "HSE06, without phonons or spin–orbit coupling", "program": "dft", "known_error": "In our tests HSE06 left no gap in two magnets that are measured to have one of about 1 eV or more."}, "notes": ["The calculation keeps the crystal's symmetry, so it could miss a gap that needs orbitals or charges to order, or atoms to pair.", "The remaining notes are on the crystal's structure and ground state.", "r²SCAN+U can choose the wrong magnetic order, or give one to a crystal that really has none."], "caution": "The crystal's structure or ground state is in some doubt; see the notes after the results.", "structure": {"cell": {"a": 8.511}, "sites": [["Ba", "8c", 0.25, 0.25, 0.25], ["Bi", "6b", 0, 0.5, 0.5], ["Fe", "2a", 0, 0, 0], ["O", "12d", 0.25, 0, 0.5], ["O", "12e", 0.2424, 0, 0]], "relaxed_in": "r²SCAN+U (U = 2.5 eV on Fe)", "starting_structure": "a calculated one from the Alexandria database"}, "values": {"band_gap_eV": 0.0, "sizes_of_the_largest_moments_within_atomic_spheres_μB": {"Fe": 3.99}}, "ground_state": {"method": "r²SCAN+U", "program": "dft", "energy_above_hull_meV_per_atom": 31, "band_gap_eV": 0.0, "band_gap_with_spin_orbit_eV": 0.0, "magnetic_order": "ferromagnetic"}, "notes_on_the_results": {"notes": ["Neither spin has a gap at the Fermi level in HSE06.", "The remaining notes are on the crystal's structure and ground state.", "The crystal comes out as a metal with its U, which suits insulators: a U favours moments, and an order of charges or orbitals that would open a gap can be missed.", "Spin–orbit coupling takes the ground state's density of states at the Fermi level from 0.11 to 0.06 per eV per atom."]}, "run_times": {"this_property": ["HSE06 single point with band energies (20 atoms, 4×4×4 k-mesh, bands at 4 k-points, spin-polarised): 62 s on 16 vCPUs (AMD EPYC).", "HSE06 single point with band energies (20 atoms, 4×4×4 k-mesh, bands at 4 k-points, spin-polarised): 45 s on 32 vCPUs (AMD EPYC).", "PBEsol+U single point, 6 runs (20 atoms, 2×2×2 k-mesh, spin-polarised): 6 to 10 s each on 4 vCPUs (Intel Xeon), summing to 56 s.", "PBEsol+U search for the lowest filling of the orbitals (20 atoms, 2×2×2 k-mesh, spin-polarised, light settings): 8 s on 4 vCPUs (Intel Xeon).", "Together these used 45 vCPU-minutes."]}}